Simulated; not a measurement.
{"formula": "MnPd12Sn3", "space_group": "P4/mmm", "property": "orbital make-up of the electronic states", "method": {"name": "r²SCAN, with Löwdin's projections of the states", "program": "our DFT code", "known_error": "In our tests on 61 crystals, our DFT code and VASP agreed within 0.05 eV on a centre and 1 point on a share nine times in ten, but another choice of orbitals often changes a share by 10 to 60% of itself, and typically moves a centre by 0.1 eV, or by 0.3 for an early metal's d and 0.7 for a metal's p."}, "notes": ["Our DFT code projects the states on free atoms' orbitals, made orthogonal by Löwdin's method, and our own script averages over energy, so counts and shares are approximate.", "A shell's centre is the mean energy of the middle 80% of its filled states, over all its element's atoms, and its marks are the means around their 10% and 90% points. Its count includes its share of the bonds, so a formally empty shell has one too.", "Energies are from the Fermi level, and states are counted down to −12 eV, or −17 for Sn 5s and Sn 5p. A shell may have gaps between its marks, so its centre is a mean and needn't be a level. Weight in a distant band can pull a mark far out, and the centre too.", "Densities of states are of both spins, and are converged to about 5%, except beside narrow peaks and in dips. Those at the Fermi level are averaged over about 0.1 eV, so beside a steep edge they take in its tail.", "The rest of the states lies in shells that aren't named, such as most elements' outer s, or in no orbital, as between the atoms. Most metals' empty p shells aren't projected on, so their neighbours' counts and shares take in part of that weight.", "These states are calculated without spin–orbit coupling, which would split Sn 5p.", "The remaining notes are on the crystal's structure and ground state.", "r²SCAN can give a metal moments that are too large, or that the real one lacks, and can choose the wrong order."], "caution": "The crystal's structure or ground state is in some doubt; see the notes after the results.", "values": {"filled_shells": {"Mn 3d": {"electrons_per_atom": 5.4, "centre_eV": -2.88, "lower_mark_eV": -4.5, "upper_mark_eV": -1.1}, "Pd 4d": {"electrons_per_atom": 9.4, "centre_eV": -2.69, "lower_mark_eV": -4.6, "upper_mark_eV": -0.9}, "Sn 5s": {"electrons_per_atom": 1.4, "centre_eV": -7.58, "lower_mark_eV": -9.5, "upper_mark_eV": -0.9}, "Sn 5p": {"electrons_per_atom": 2.4, "centre_eV": -4.25, "lower_mark_eV": -5.8, "upper_mark_eV": -1.5}}, "states_at_the_fermi_level_per_eV_per_atom": 0.5, "mean_states_per_eV_per_atom_in_ranges_from_the_fermi_level": {"−1.5 to 0 eV": 1.23, "−0.3 to 0 eV": 0.75, "0 to 0.3 eV": 0.32, "0 to 1.5 eV": 0.31}, "shares_at_the_fermi_level_percent": {"Pd 4d": 72, "Sn 5p": 7, "Sn 5s": 3, "Mn 3d": 3, "the rest": 15}, "states_at_the_fermi_level_per_eV_per_atom_of_its_element": {"Mn 3d": 0.2, "Pd 4d": 0.48, "Sn 5s": 0.086, "Sn 5p": 0.19}}, "structure": {"cell": {"a": 3.991, "c": 15.816}, "sites": [["Mn", "1a", 0, 0, 0], ["Pd", "1c", 0.5, 0.5, 0], ["Pd", "1d", 0.5, 0.5, 0.5], ["Pd", "2h", 0.5, 0.5, 0.2477], ["Pd", "4i", 0, 0.5, 0.1209], ["Pd", "4i", 0, 0.5, 0.3732], ["Sn", "1b", 0, 0, 0.5], ["Sn", "2g", 0, 0, 0.2452]], "relaxed_in": "r²SCAN", "starting_structure": "a calculated one from the Alexandria database"}, "ground_state": {"method": "r²SCAN", "program": "our DFT code", "energy_above_hull_meV_per_atom": 11, "magnetic_order": "ferromagnetic", "kind_of_order_is_decided_in_this_method": false}, "notes_on_the_results": {"notes": ["Within 1.5 eV of the Fermi level the density of states, per eV and atom and averaged over about 0.1 eV, is highest (1.99) at −1.30 eV. Within 1.5 eV of the Fermi level it is lowest (0.17) at +0.60 eV.", "The remaining notes are on the crystal's structure and ground state.", "The magnetic order is undecided, since the lowest states are too close to rank with confidence."]}, "run_times": {"this_property": ["Our DFT code, r²SCAN single point with density of states (16 atoms, 243 k-points, 1,445-point k-mesh for the density of states, spin-polarised): 71 s on 16 vCPUs (AMD EPYC)."]}}